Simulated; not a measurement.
{"formula": "C10H16N4O8P2", "space_group": "P-1", "property": "relaxed structure and formation energy", "method": {"name": "r²SCAN+rVV10", "program": "dft", "known_error": "On molecular and organic crystals with hydrogen in our tests, none with a Hubbard U, it put 14 formation energies 0.1 eV per atom below their measured enthalpies, and made volumes 5% too small, on average. Its competing phases and elements may have used any of our builds. Put on one zero, their energies agreed within 0.13 meV per atom in nine of ten, but about one magnetic run in fifty ended in another state."}, "notes": ["The hull is built from a list of measured and predicted phases of these elements, in the same method. Most of those were relaxed by a learned potential and then loosely by DFT, which in a few left the potential's cell as it was.", "The formation energy leaves out zero-point energy, which matters with so much hydrogen, and in our tests those of compounds rich in N–H bonds lay 0.06 to 0.19 eV per atom below their measured enthalpies.", "The cohesive energy is relative to free atoms, and not to free molecules.", "An organic compound can lie far above the hull and still keep, since its bonds change only over high barriers.", "The groups are judged by their atoms' distances, and leave out bonds to metals.", "A label such as C1 counts that element's sites, in the structure's order.", "The formation energy is relative to graphite, H₂ molecules, black P (measured enthalpies usually start from red P or else from white P, which lies higher), O₂ molecules and N₂ molecules.", "Our list of phases has no other structure of this formula, so none was compared.", "In a crystal of molecules, the gap in r²SCAN+rVV10 was typically 35 to 45% narrower than by G₀W₀ in our tests."], "structure": {"cell": {"a": 8.599, "b": 8.517, "c": 10.225, "alpha": 73.33, "beta": 84.77, "gamma": 85.35}, "sites": [["C", "2i", 0, 0.3, 0.2995], ["C", "2i", 0.0915, 0.5739, 0.6639], ["C", "2i", 0.094, 0.1736, 0.5361], ["C", "2i", 0.1013, 0.1883, 0.3965], ["C", "2i", 0.1033, 0.636, 0.91], ["C", "2i", 0.1926, 0.4774, 0.7555], ["C", "2i", 0.1895, 0.0592, 0.6204], ["C", "2i", 0.2004, 0.5115, 0.8793], ["C", "2i", 0.2966, 0.9539, 0.5683], ["C", "2i", 0.3007, 0.9735, 0.427], ["H", "2i", 0.0105, 0.2509, 0.5787], ["H", "2i", 0.0411, 0.1187, 0.9097], ["H", "2i", 0.0856, 0.5521, 0.5655], ["H", "2i", 0.1071, 0.6639, 1.0069], ["H", "2i", 0.1832, 0.0489, 0.7287], ["H", "2i", 0.182, 0.7155, 0.2437], ["H", "2i", 0.2169, 0.0972, 0.2466], ["H", "2i", 0.2658, 0.3789, 0.7313], ["H", "2i", 0.2949, 0.2967, 0.0097], ["H", "2i", 0.3256, 0.4661, 0.055], ["H", "2i", 0.3776, 0.9005, 0.3746], ["H", "2i", 0.3808, 0.8319, 0.7512], ["H", "2i", 0.4266, 0.4297, 0.9154], ["H", "2i", 0.4735, 0.9145, 0.9265], ["H", "2i", 0.4633, 0.3562, 0.5733], ["H", "2i", 0.4666, 0.7618, 0.615], ["P", "2i", 0.2478, 0.986, 0.0226], ["P", "2i", 0.3778, 0.5444, 0.3184], ["O", "2i", 0.1331, 0.87, 0.1146], ["O", "2i", 0.1576, 0.125, 0.9155], ["O", "2i", 0.205, 0.6229, 0.3265], ["O", "2i", 0.3459, 0.0704, 0.0954], ["O", "2i", 0.3593, 0.8892, 0.9373], ["O", "2i", 0.3902, 0.3911, 0.4363], ["O", "2i", 0.4156, 0.5214, 0.1772], ["O", "2i", 0.4884, 0.6765, 0.3348], ["N", "2i", 0.0033, 0.7281, 0.8229], ["N", "2i", 0.2054, 0.0867, 0.3499], ["N", "2i", 0.315, 0.4203, 0.9718], ["N", "2i", 0.3899, 0.8408, 0.6502]], "relaxed_in": "r²SCAN+rVV10", "before_relaxation": {"source": "a measured one from the Crystallography Open Database", "space_group": "P-1", "cell": {"a": 8.624, "b": 8.914, "c": 10.23, "alpha": 73.44, "beta": 85.21, "gamma": 83.67}, "sites": [["C", "2i", 0.0022, 0.2975, 0.295], ["C", "2i", 0.0804, 0.5757, 0.6694], ["C", "2i", 0.0997, 0.166, 0.5306], ["C", "2i", 0.105, 0.183, 0.3918], ["C", "2i", 0.1108, 0.6367, 0.9111], ["C", "2i", 0.183, 0.4778, 0.7591], ["C", "2i", 0.1949, 0.051, 0.6136], ["C", "2i", 0.2001, 0.5115, 0.8804], ["C", "2i", 0.2988, 0.9482, 0.5613], ["C", "2i", 0.3011, 0.9694, 0.4211], ["H", "2i", 0.0312, 0.2329, 0.5679], ["H", "2i", 0.0587, 0.1027, 0.9176], ["H", "2i", 0.0666, 0.5572, 0.5862], ["H", "2i", 0.1218, 0.6561, 0.9943], ["H", "2i", 0.1901, 0.0414, 0.7068], ["H", "2i", 0.1974, 0.7076, 0.2488], ["H", "2i", 0.217, 0.094, 0.258], ["H", "2i", 0.2392, 0.3914, 0.7386], ["H", "2i", 0.303, 0.312, 0.004], ["H", "2i", 0.33, 0.452, 0.043], ["H", "2i", 0.3687, 0.9044, 0.3809], ["H", "2i", 0.4109, 0.8611, 0.7134], ["H", "2i", 0.417, 0.429, 0.927], ["H", "2i", 0.4512, 0.9199, 0.9359], ["H", "2i", 0.4742, 0.3689, 0.5891], ["H", "2i", 0.4765, 0.8147, 0.5991], ["P", "2i", 0.2478, 0.995, 0.0151], ["P", "2i", 0.3755, 0.5483, 0.317], ["O", "2i", 0.1417, 0.884, 0.1098], ["O", "2i", 0.1504, 0.1221, 0.9076], ["O", "2i", 0.2072, 0.6354, 0.3191], ["O", "2i", 0.3415, 0.0805, 0.0843], ["O", "2i", 0.3609, 0.9021, 0.9311], ["O", "2i", 0.3802, 0.403, 0.4353], ["O", "2i", 0.414, 0.5219, 0.1784], ["O", "2i", 0.4892, 0.6648, 0.3355], ["N", "2i", 0.0088, 0.7312, 0.8254], ["N", "2i", 0.2061, 0.0832, 0.3439], ["N", "2i", 0.3183, 0.4185, 0.9709], ["N", "2i", 0.3906, 0.832, 0.6439]]}}, "values": {"formation_energy_eV_per_atom": -0.703, "energy_above_hull_meV_per_atom": 142, "cohesive_energy_eV_per_atom": 4.79, "band_gap_eV": 2.22, "gap_is_direct": false, "least_direct_gap_eV": 2.26, "density_g_per_cm3": 1.78, "volume_Å3_per_atom": 8.91, "magnetic_order": "none", "covalent_groups_of_non_metals_per_formula_unit": {"C10H12N4": 1, "H2PO4": 2}, "dimensions_of_bonding": 0, "is_polar": false, "nearest_neighbours_Å": {"H–O": 1.0, "H–N": 1.01, "C–H": 1.08, "C–N": 1.33, "P–O": 1.51}, "neighbours": {"C1, C4, C8 and C9": "1 N at 1.34 to 1.45 Å and 2 C at 1.39 to 1.46 Å", "C2, C3, C6 and C7": "1 H at 1.08 Å and 2 C at 1.37 to 1.41 Å (C–C–C 118 to 121°)", "C5 and C10": "1 H at 1.08 to 1.09 Å, 1 N at 1.33 Å and 1 C at 1.39 to 1.40 Å (N–C–C 120 to 122°)", "H1, H3, H4, H5, H8 and H11": "1 C at 1.08 to 1.09 Å", "H2, H6, H14 and H15": "1 O at 1.00 to 1.02 Å, facing 1 O at 1.53 to 1.63 Å (O–H···O 172 to 176°)", "H7, H9 and H16": "1 N at 1.02 to 1.04 Å, facing 1 O at 1.87 to 1.91 Å (N–H···O 148 to 176°)", "H10 and H13": "1 N at 1.05 to 1.07 Å, facing 1 O at 1.59 to 1.72 Å (N–H···O 158 to 170°)", "H12": "1 N at 1.01 Å, facing 1 O at 2.09 Å (N–H···O 163°)", "P1 and P2": "4 O at 1.51 to 1.58 Å", "O1, O4, O6 and O7": "1 P at 1.51 to 1.52 Å", "O2, O3, O5 and O8": "1 H at 1.00 to 1.02 Å and 1 P at 1.57 to 1.58 Å", "N1": "2 C at 1.33 and 1.34 Å (118° apart)", "N2": "1 H at 1.03 Å and 2 C at 1.33 and 1.35 Å (C–N–C 125°)", "N3": "3 H (1 at 1.04, 1 at 1.05 and 1 at 1.07 Å) and 1 C at 1.45 Å", "N4": "2 H at 1.01 and 1.02 Å (119° apart) and 1 C at 1.34 Å"}, "lowest_mixture_of_other_formulas": [{"formula": "(NH4)2HPO4", "space_group": "P2_1/c", "share_of_atoms": 0.533, "formation_energy_eV_per_atom": -1.097, "structure_is_from": "the Materials Project"}, {"formula": "C", "share_of_atoms": 0.25}, {"formula": "NH4H2PO4", "space_group": "Fdd2", "share_of_atoms": 0.2, "formation_energy_eV_per_atom": -1.296, "structure_is_from": "the Materials Project"}, {"formula": "N2", "space_group": "P4_2/mnm", "share_of_atoms": 0.017, "formation_energy_eV_per_atom": -0.047, "structure_is_from": "the Materials Project"}], "energy_above_that_mixture_meV_per_atom": 142}, "measured": ["Measured at 298 K: a = 8.624 Å, b = 8.914 Å, c = 10.230 Å, α = 73.44°, β = 85.21° and γ = 83.67° (Shinde et al., Journal of Materials Chemistry A, 2016; COD 7236141). The relaxed volume is 4.7% smaller. In the measured cell, the relaxed fractional coordinates put every atom but H within 0.15 Å of its measured place, and every H within 0.48 Å. A measured place of H is often rough, above all where it was found with X-rays, which hardly see H and put it too near the atom that it is bonded to."], "notes_on_the_results": {"notes": ["DFT reaches this structure both by itself and after a learned potential has taken the relaxation's first steps. No distortion of lower symmetry was looked for, except any that an order of spins or orbitals brings, so the crystal may be unstable against one.", "The strongest bonds, judged by their lengths, form separate C₁₀H₁₂N₄ and H₂PO₄ groups, and the shortest contact between those is H–O at 1.53 Å. That joins two of one kind of part, and not parts of different kinds. Between atoms other than H it is O–O at 2.54 Å.", "No moments survive from a start with parallel spins.", "The band gap is indirect, from the zone-boundary point k = (0, 0, 0.5) to the zone-boundary point k = (0.5, 0, 0). The least direct gap lies at a point near k = (−0.1, 0.18, 0.33). Here k is in the reciprocal axes of the conventional cell."]}, "run_times": {"relaxation_and_ground_state": ["The learned potential PET-MAD, first guess at the structure, which DFT may not use (80 atoms): 84 s on 4 vCPUs (AMD EPYC).", "r²SCAN+rVV10 single point, 2 runs (80 atoms, 18 k-points, spin-polarised): 34 to 53 s each on 16 vCPUs (Intel Xeon).", "r²SCAN+rVV10 relaxation, 5 runs (80 atoms): from 16 s (18 k-points, 2 steps) to 55 s (12 k-points, 8 steps) on 16 vCPUs, summing to 3.0 min.", "r²SCAN+rVV10 single point with band energies, 2 runs (80 atoms, 18 k-points): 39 s (bands at 46 k-points) and 45 s (bands at 70 k-points) on 16 vCPUs (Intel Xeon).", "Together these used 99 vCPU-minutes."]}}